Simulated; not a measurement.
{"formula": "Zr3Ni3As4", "space_group": "I-43d", "property": "Bader charges", "method": {"name": "r²SCAN, with Bader's analysis of the density", "program": "our DFT code", "known_error": "In our tests on over 100 crystals, our DFT code's and VASP's mean charges of an element differed by 0.01 e in the median, and by about 0.3 e at most, in perchlorates, where our DFT code's match a calculation with all the electrons."}, "notes": ["A Bader charge is not an oxidation state: in a salt it's usually smaller, and in an alloy it also counts how the atoms share the space.", "Our own script averages the atoms' charges, and gives any maximum of the density on a bond between two like atoms of a non-metal or metalloid to those atoms."], "values": {"mean_charges_e": {"Zr": 1.73, "Ni": -0.55, "As": -0.89}, "mean_basin_volumes_Å3": {"Zr": 13.5, "Ni": 13.0, "As": 20.3}}, "structure": {"cell": {"a": 8.632}, "sites": [["Zr", "12a", 0.375, 0, 0.25], ["Ni", "12b", 0.875, 0, 0.25], ["As", "16c", 0.0799, 0.0799, 0.0799]], "relaxed_in": "r²SCAN", "starting_structure": "a calculated one from the Open Quantum Materials Database"}, "ground_state": {"method": "r²SCAN", "program": "our DFT code", "energy_above_hull_meV_per_atom": 14, "magnetic_order": "none"}, "notes_on_the_results": {"notes": ["The remaining notes are on the crystal's structure and ground state.", "At its size, the gap in r²SCAN is typically 20 to 40% too narrow, by our tests, and can be under half the real one."]}, "run_times": {"this_property": ["Our DFT code, r²SCAN single point with Bader charges (20 atoms, 5×5×5 k-mesh): 50 s on 4 vCPUs (AMD EPYC)."]}}